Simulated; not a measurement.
{"formula": "MnTaO5", "space_group": "Pnma", "property": "relaxed structure and formation energy", "method": {"name": "r²SCAN+U (U = 1.7 eV on Mn)", "program": "dft", "known_error": "On oxides and halides with a U in our tests, it missed measured formation enthalpies by 0.03 eV per atom and volumes by 1% on average. Its competing phases and elements may have used any of our builds. Put on one zero, their energies agreed within 0.13 meV per atom in nine of ten, but about one magnetic run in fifty ended in another state."}, "notes": ["A learned potential took the relaxation's first steps, and DFT finished it. No distortion of lower symmetry was looked for, except any that an order of spins or orbitals brings, so the crystal may be unstable against one.", "The values with spin–orbit coupling rest on a further run, with no atom moved and the spins started along c. All the others leave it out.", "The hull is built from a list of measured and predicted phases of these elements, in the same method. Most of those were relaxed by a learned potential and then loosely by DFT, which in a few left the potential's cell as it was.", "The energies of the metals with a U, and of O₂, F₂ and Cl₂, each have a shift that is fitted to measured formation enthalpies.", "A label such as O1 counts that element's sites, in the structure's order.", "The formation energy is relative to Mn's fitted energy, bcc Ta and O₂'s fitted energy.", "Our list of phases has no other structure of this formula, so none was compared.", "In our tests on oxides, the gap in r²SCAN with a U missed measured ones by 0.5 eV on average, and was about as often too wide as too narrow.", "r²SCAN+U can choose the wrong magnetic order, or give one to a crystal that really has none."], "caution": "Some of these results are doubtful; see the notes after them.", "values": {"formation_energy_eV_per_atom": -2.162, "energy_above_hull_meV_per_atom": 223, "band_gap_eV": 1.65, "gap_is_direct": false, "least_direct_gap_eV": 1.68, "density_g_per_cm3": 4.7, "volume_Å3_per_atom": 15.95, "magnetic_order": "antiferromagnetic", "kind_of_order_is_decided_in_this_method": true, "net_moment_μB_per_formula_unit": 0.0, "formation_energy_with_spin_orbit_eV_per_atom": -2.16, "band_gap_with_spin_orbit_eV": 1.63, "dimensions_of_bonding": 3, "is_polar": false, "nearest_neighbours_Å": {"Mn–O": 1.66, "Ta–O": 1.9}, "neighbours": {"Mn": "4 O (2 at 1.66 and 2 at 1.69 Å) [MnO₄ tetrahedron]", "Ta": "6 O at 1.90 to 2.04 Å [TaO₆ octahedron, angles 85 to 93°]", "O1": "2 Ta at 1.90 Å (180° apart)", "O2": "1 Mn at 1.69 Å and 1 Ta at 1.97 Å (Mn–O–Ta 153°)", "O3": "1 Mn at 1.69 Å and 1 Ta at 1.96 Å (Mn–O–Ta 164°)", "O4": "1 Mn at 1.66 Å and 1 Ta at 2.04 Å (Mn–O–Ta 166°)"}, "shortest_distances_of_other_pairs_Å": {"Mn–Ta": 3.56, "Ta–Ta": 3.8}, "lowest_mixture_of_other_formulas": [{"formula": "Ta2O5", "space_group": "C2/c", "share_of_atoms": 0.5, "formation_energy_eV_per_atom": -3.196, "structure_is_by_analogy": true}, {"formula": "MnO2", "space_group": "P4_2/mnm", "share_of_atoms": 0.429, "formation_energy_eV_per_atom": -1.836, "structure_is_from": "the Materials Project"}, {"formula": "O2", "share_of_atoms": 0.071}], "energy_above_that_mixture_meV_per_atom": 223}, "structure": {"cell": {"a": 11.726, "b": 5.525, "c": 6.895}, "sites": [["Mn", "4c", 0.1551, 0.25, 0.4708], ["Ta", "4c", 0.4421, 0.25, 0.6613], ["O", "4a", 0, 0, 0], ["O", "4c", 0.0832, 0.25, 0.683], ["O", "4c", 0.2956, 0.25, 0.5239], ["O", "8d", 0.123, 0.5005, 0.3485]], "relaxed_in": "r²SCAN+U (U = 1.7 eV on Mn)", "before_relaxation": {"source": "a guess, made by putting other elements into another crystal's structure, and relaxing or resizing it with learned potentials", "space_group": "Pnma", "cell": {"a": 11.772, "b": 5.512, "c": 6.915}, "sites": [["Mn", "4c", 0.1547, 0.25, 0.4725], ["Ta", "4c", 0.4408, 0.25, 0.6605], ["O", "4a", 0, 0, 0], ["O", "4c", 0.0817, 0.25, 0.6817], ["O", "4c", 0.295, 0.25, 0.5243], ["O", "8d", 0.125, 0.5007, 0.3478]]}}, "notes_on_the_results": {"notes": ["Through its 4 O, Mn shares corners with 4 Ta. Through its 6 O, Ta shares corners with 4 Mn and 2 Ta (Ta–O–Ta 180°).", "The relaxed crystal is itself among the listed phases, one built by analogy with a form of TaVO₅.", "Occupations of the d shells' natural orbitals, out of 1 for each spin, with U = 1.7 eV on Mn: Mn, majority 0.98 × 2, 0.47, 0.45, 0.44 and minority 0.38 × 2, 0.36, 0.29, 0.28.", "The electrons with a U may settle in several states, and this is the lowest that a search found in this cell.", "The band gap is indirect, from the zone-boundary point k = (0, 0.5, 0) to the zone-boundary point k = (0, 0.5, 0.5). The least direct gap lies at the zone-boundary point k = (0, 0.5, 0.5). Here k is in the reciprocal axes of the conventional cell."]}, "run_times": {"relaxation_and_ground_state": ["The learned potential PET-OMat, first guess at the structure, which DFT may not use (28 atoms): 10 s on 4 vCPUs (AMD EPYC).", "r²SCAN+U single point, 13 runs (28 atoms): from 12 s (18 k-points, light settings) to 58 s (24 k-points, spin-polarised) on 4 vCPUs, summing to 5.8 min.", "r²SCAN+U single point, 10 runs (spin-polarised): from 14 s (56 atoms, 9 k-points, light settings) to 34 s (28 atoms, 80 k-points) on 16 vCPUs (AMD EPYC), summing to 3.6 min.", "r²SCAN+U search for the lowest filling of the orbitals, 2 runs (28 atoms, 8 k-points, spin-polarised, light settings): 28 to 53 s each on 4 vCPUs (AMD EPYC).", "r²SCAN+U relaxation, 2 runs (28 atoms, 24 k-points, spin-polarised): 26 s (5 steps) and 33 s (8 steps) on 16 vCPUs (AMD EPYC).", "r²SCAN+U single point with band energies, 3 runs (28 atoms, spin-polarised): from 20 s (18 k-points, bands at 13 k-points) to 61 s (80 k-points, bands at 61 k-points) on 16 vCPUs (AMD EPYC), summing to 2.2 min.", "r²SCAN+U+SOC single point with band energies (28 atoms, 18 k-points, bands at 13 k-points): 65 s on 16 vCPUs (AMD EPYC).", "Together these used 2.6 vCPU-hours."]}}